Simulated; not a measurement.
{"formula": "Cs2GeI2Br2", "space_group": "I4/mmm", "property": "orbital make-up of the electronic states", "method": {"name": "r²SCAN+rVV10, with Löwdin's projections of the states", "program": "our DFT code", "known_error": "In our tests on 61 crystals, our DFT code and VASP agreed within 0.05 eV on a centre and 1 point on a share nine times in ten, but another choice of orbitals often changes a share by 10 to 60% of itself, and typically moves a centre by 0.1 eV, or by 0.3 for an early metal's d and 0.7 for a metal's p."}, "notes": ["Our DFT code projects the states on free atoms' orbitals, made orthogonal by Löwdin's method, and our own script averages over energy, so counts and shares are approximate.", "A shell's centre is the mean energy of the middle 80% of its filled states, over all its element's atoms, and its marks are the means around their 10% and 90% points. Its count includes its share of the bonds, so a formally empty shell has one too.", "Energies are from the valence-band top, and states are counted down to −17 eV. A shell may have gaps between its marks, so its centre is a mean and needn't be a level. Weight in a distant band can pull a mark far out, and the centre too.", "The shares of the highest filled and the lowest empty state are means over any states that are degenerate with them. Those within 0.3 eV can differ, since a flatter band nearby can outweigh that state.", "The rest of the states lies in shells that aren't named, such as most elements' outer s, or in no orbital, as between the atoms. Most metals' empty p shells aren't projected on, so their neighbours' counts and shares take in part of that weight.", "The empty d shell of Cs isn't projected on, so the other atoms' shares take in part of that weight.", "These states are calculated without spin–orbit coupling, which would split Br 4p, Cs 5p and I 5p.", "The remaining notes are on the crystal's structure and ground state.", "The gap of a halide in r²SCAN+rVV10 is typically 25 to 35% too narrow, by our tests."], "structure": {"cell": {"a": 5.533, "c": 18.696}, "sites": [["Cs", "4e", 0, 0, 0.3657], ["Ge", "2a", 0, 0, 0], ["I", "4e", 0, 0, 0.1613], ["Br", "4c", 0, 0.5, 0]], "relaxed_in": "r²SCAN+rVV10", "starting_structure": "a calculated one from the Open Quantum Materials Database"}, "values": {"filled_shells": {"Cs 5p": {"electrons_per_atom": 6.0, "centre_eV": -8.01, "lower_mark_eV": -8.1, "upper_mark_eV": -7.9}, "Ge 4s": {"electrons_per_atom": 1.9, "centre_eV": -6.92, "lower_mark_eV": -10.0, "upper_mark_eV": -0.9}, "Ge 4p": {"electrons_per_atom": 1.8, "centre_eV": null, "lower_mark_eV": null, "upper_mark_eV": -2.1}, "I 5p": {"electrons_per_atom": 5.5, "centre_eV": -1.7, "lower_mark_eV": -3.0, "upper_mark_eV": -1.2}, "Br 4p": {"electrons_per_atom": 5.5, "centre_eV": -2.87, "lower_mark_eV": -5.0, "upper_mark_eV": -1.8}}, "shares_within_0.3_eV_of_the_valence_band_top_percent": {"Br 4p": 36, "Ge 4s": 29, "I 5p": 26, "Ge 4p": 6, "the rest": 3}, "shares_within_0.3_eV_of_the_conduction_band_bottom_percent": {"Ge 4p": 79, "Br 4p": 4, "I 5p": 3, "Ge 4s": 1, "the rest": 13}, "shares_of_the_highest_filled_state_percent": {"Br 4p": 45, "Ge 4s": 33, "I 5p": 20, "the rest": 2}, "shares_of_the_lowest_empty_state_percent": {"Ge 4p": 82, "I 5p": 3, "the rest": 14}}, "ground_state": {"method": "r²SCAN+rVV10", "program": "our DFT code", "energy_above_hull_meV_per_atom": 0, "magnetic_order": "none"}, "notes_on_the_results": {"notes": ["Part of Ge 4p lies far down, among the s bands, which pull its lower mark down to −13.6 eV, and can pull its centre too, which comes out at −4.64 eV, so neither is given as a value.", "The highest energy at which Cs 5p holds most of the states is −7.85 eV, with no empty range between that and the next filled states."]}, "run_times": {"this_property": ["Our DFT code, r²SCAN+rVV10 single point with density of states (7 atoms, 5×5×5 k-mesh, 11×11×11 k-mesh for the density of states): 29 s on 16 vCPUs (Intel Xeon)."]}}